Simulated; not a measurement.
{"formula": "CuCr4SnSe8", "space_group": "F-43m", "property": "orbital make-up of the electronic states", "method": {"name": "r²SCAN, with Löwdin's projections of the states", "program": "our DFT code", "known_error": "In our tests on 61 crystals, our DFT code and VASP agreed within 0.05 eV on a centre and 1 point on a share nine times in ten, but another choice of orbitals often changes a share by 10 to 60% of itself, and typically moves a centre by 0.1 eV, or by 0.3 for an early metal's d and 0.7 for a metal's p."}, "notes": ["Our DFT code projects the states on free atoms' orbitals, made orthogonal by Löwdin's method, and our own script averages over energy, so counts and shares are approximate.", "A shell's centre is the mean energy of the middle 80% of its filled states, over all its element's atoms, and its marks are the means around their 10% and 90% points. Its count includes its share of the bonds, so a formally empty shell has one too.", "Energies are from the Fermi level, and states are counted down to −12 eV, or −17 for Cr 3d, Sn 5s, Sn 5p and Se 4p. A shell may have gaps between its marks, so its centre is a mean and needn't be a level. Weight in a distant band can pull a mark far out, and the centre too.", "Densities of states are of both spins, and are converged to about 5%, except beside narrow peaks and in dips. Those at the Fermi level are averaged over about 0.1 eV, so beside a steep edge they take in its tail.", "The rest of the states lies in shells that aren't named, such as most elements' outer s, or in no orbital, as between the atoms. Most metals' empty p shells aren't projected on, so their neighbours' counts and shares take in part of that weight.", "These states are calculated without spin–orbit coupling, which would split Se 4p and Sn 5p.", "The remaining notes are on the crystal's structure and ground state.", "Without a U, r²SCAN can turn an insulating sulfide or selenide with moments into a metal, as r²SCAN did GaV₄S₈ in our tests, though most such metals had no gap in HSE06 either.", "r²SCAN can give a metal moments that are too large, or that the real one lacks, and can choose the wrong order."], "structure": {"cell": {"a": 10.699}, "sites": [["Cu", "4a", 0, 0, 0], ["Cr", "16e", 0.6301, 0.6301, 0.6301], ["Sn", "4c", 0.25, 0.25, 0.25], ["Se", "16e", 0.3915, 0.3915, 0.3915], ["Se", "16e", 0.8669, 0.8669, 0.8669]], "relaxed_in": "r²SCAN", "starting_structure": "a calculated one, made by putting other elements into a structure from the Materials Project or the Crystallography Open Database and relaxing it with the learned potential PET-OMat"}, "values": {"filled_shells": {"Cu 3d": {"electrons_per_atom": 9.8, "centre_eV": -2.2, "lower_mark_eV": -3.7, "upper_mark_eV": -1.3}, "Cr 3d": {"electrons_per_atom": 4.7, "centre_eV": -2.85, "lower_mark_eV": -5.3, "upper_mark_eV": -1.6}, "Sn 5s": {"electrons_per_atom": 1.5, "centre_eV": -7.71, "lower_mark_eV": -13.1, "upper_mark_eV": -1.2}, "Sn 5p": {"electrons_per_atom": 1.9, "centre_eV": null, "lower_mark_eV": null, "upper_mark_eV": -2.1}, "Se 4p": {"electrons_per_atom": 4.6, "centre_eV": -3.79, "lower_mark_eV": -5.8, "upper_mark_eV": -1.7}}, "states_at_the_fermi_level_per_eV_per_atom": 0.28, "mean_states_per_eV_per_atom_in_ranges_from_the_fermi_level": {"−1.5 to 0 eV": 0.35, "−0.3 to 0 eV": 0.17, "0 to 0.3 eV": 0.25, "0 to 1.5 eV": 0.48}, "shares_at_the_fermi_level_percent": {"Cr 3d": 40, "Se 4p": 33, "Sn 5s": 13, "Sn 5p": 2, "Cu 3d": 1, "the rest": 11}, "states_at_the_fermi_level_per_eV_per_atom_of_its_element": {"Cu 3d": 0.057, "Cr 3d": 0.39, "Sn 5s": 0.51, "Sn 5p": 0.082, "Se 4p": 0.16}}, "ground_state": {"method": "r²SCAN", "program": "our DFT code", "energy_above_hull_meV_per_atom": 19, "magnetic_order": "ferromagnetic"}, "notes_on_the_results": {"notes": ["Part of Sn 5p lies far down, among the s bands, which pull its lower mark down to −14.0 eV, and can pull its centre too, which comes out at −5.80 eV, so neither is given as a value.", "Within 1.5 eV of the Fermi level the density of states, per eV and atom and averaged over about 0.1 eV, is highest (1.12) at the upper end of that range. Within 1.5 eV of the Fermi level it is lowest (0.031) at −0.55 eV."]}, "run_times": {"this_property": ["Our DFT code, r²SCAN single point with density of states (14 atoms, 6×6×6 k-mesh, 11×11×11 k-mesh for the density of states, spin-polarised): 78 s on 16 vCPUs (AMD EPYC)."]}}